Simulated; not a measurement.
{"fragment": "Ti(N(CH3)2)3Cp", "formula": "TiC11H23N3", "covered_by": "Ti*, 32 in the cell, or 17.6 a nm²", "abbreviations": {"Cp": "cyclopentadienyl, C5H5"}, "face": "C54-TiSi₂(111)", "about": "Part of a network of reactions for the thermal atomic layer deposition of TiSi2 on itself. The slab was cut from the crystal at rev-vdW-DF2's lattice (a = 4.805, b = 8.267, c = 8.541 Å), and is 6.9 Å thick, with its lowest 42% of atoms held and Si outermost. In rev-vdW-DF2 it had the lowest surface energy of 26 endings of 9 low-index faces that aren't polar, each in its smallest cell, at chemical potentials midway between those of the film's equilibria with its two neighbouring solids. In rev-vdW-DF2's tests of this slab with Cl, CO and an adatom, a finer k-mesh than the energies' moved an energy of adsorption by up to 0.01 eV (1.1%), a wider cell (where the site was the same) by 0.006 eV (0.5%), and more held layers by 0.04 eV (3.5%), where the percentages are of those energies' mean size. The film is taken to be this form of the crystal, though it may grow in another, or be amorphous.", "method": "Plane-wave PAW DFT in our DFT code. rev-vdW-DF2 made the structures and vibrations, from starts that learned potentials proposed, and r²SCAN+rVV10, optB88-vdW and RPBE are single points on those structures. optB88-vdW is close kin to rev-vdW-DF2, so their agreement shows little. RPBE has no dispersion, so it binds large fragments too weakly, to the slab and to each other. A star marks what is adsorbed. Energies are electronic, with no zero-point energy unless they say so. PET-MAD ran with D3 dispersion. The slab is Ti32Si64, with its lowest 40 atoms held, in a cell of 1.82 nm² by 30 Å, with a dipole correction. Its k-mesh is 2×2 shifted for structures and 2×2 shifted for energies, which are extrapolated from a Gaussian smearing of 0.2 eV. Each energy had a search for lower electronic states. rev-vdW-DF2's also tested for a magnet, and the other methods have spin only where it found one. In a bond or a structure the slab's atoms are marked (s) and the layer's (l), and z is from the slab's highest atom under the layer alone. Atoms count as bonded within 1.22 times the sum of their covalent radii plus 0.1 Å, and hollows of different stacking aren't told apart. Wavenumbers are with the slab held still, so by the reduced mass the stretch of a bond to one of its atoms is too low, by up to about half where that atom is much the lighter. The layer is held still too, so the stretch of a heavy atom's bond to one of its light atoms can be several times too low. The layer serves as the surface. Its atoms stay near their places in the lowest arrangement found in which all touch the slab, and none of the slab's moves by over about 1.8 Å. Each energy is taken against that layer alone. Whatever the equation names is added to the whole layer. Whether such a layer would form, or last at a process's temperature, isn't tested here.", "the_layer_alone_in_rev-vdW-DF2": {"copies_by_their_bonds": {"Ti to 3 Si and 1 Ti": 8, "Ti to 1 Si": 8, "Ti to 2 Si": 8, "Ti to 4 Si and 2 Ti": 8}, "contacts_of_bonding_length_between_copies": {"Ti–Ti": 104}, "it_rebuilds_the_face": "It moves atoms of the slab by up to about 0.9 Å."}, "known_errors": ["Against 9 binding energies of H, O and small molecules on Ru, Rh and Ir, derived from measurements, the mean absolute error was 0.33 eV (29% of the mean size) in rev-vdW-DF2, 0.49 (43%) in r²SCAN+rVV10, 0.33 (29%) in optB88-vdW and 0.29 (25%) in RPBE. In rev-vdW-DF2, all of them were too strong. RPBE's error is mostly that of NH₃ and two alkanes, which it binds too weakly or not at all. In rev-vdW-DF2, 7 differences between them of over 0.2 eV (0.61 on average) were 25% off, and 100% had the right sign. So rev-vdW-DF2 missed our pass mark (0.2 eV and 25%, with differences under 50% off and 85% right in sign). Trends between faces are barely tested. No measured case had a halogen, a precursor or a large ligand, or was on Mo or a compound.", "In all 26 whole reactions that were checked against tabulated enthalpies (of metal halides, carbonyls and RuO₄), all four methods put the way from the gaseous precursor to the film too far uphill, by a mean 1.6 to 1.9 eV a molecule (47% to 57% of the mean size). Their spread doesn't show this error, and how it's shared among the steps is unknown.", "That check is of clean faces. Among spectators only two values were checked, water's binding among O on Ru and CO's barrier to burning among O on Rh (with 0.44 of a layer, against the measured 0.5), and the mean absolute error was 0.18 eV (20% of the mean size) in rev-vdW-DF2, 0.33 (37%) in r²SCAN+rVV10, 0.18 (21%) in optB88-vdW and 0.27 (30%) in RPBE. These are too few for a pass.", "A lower arrangement may exist. A fragment that is no step's reactant has seldom had such a start.", "Of 161 random states and tops on covered faces, a search twice as long from another seed found one lower by over 0.1 eV for 29 (18%), by 1.12 eV at most, and only a higher one for 25. It found one for 1 of the 2 that had none.", "In 14 random cases with no spin in the narrower cells, VASP's r²SCAN+rVV10 gave the saddles' heights over their two ends within 0.008 eV of this program's on average (1.0% of their mean size), and 0.04 eV at worst."], "search": "The learned potential PET-MAD relaxed 112 starts, and then 96 changes to the lowest. The starts brought the free molecule down onto the layer, and as that could bond its centre to the surface, 48 more were docked. Another learned potential relaxed the lowest again, with more starts. DFT relaxed 4 of the proposed structures.", "reaction": "Ti(N(CH3)2)3Cp(g) → Ti(N(CH3)2)3(Cp)*", "its_energy_eV": {"covered": {"rev-vdW-DF2": -3.61, "r²SCAN+rVV10": -3.77, "optB88-vdW": -3.58, "RPBE": -0.95, "range": "2.82 eV, 95% of their mean size (0.19 eV without RPBE)", "signs": "agree"}, "clean": {"rev-vdW-DF2": -1.24, "r²SCAN+rVV10": -1.36, "optB88-vdW": -1.38, "RPBE": 0.48}}, "rise_from_the_clean_face_eV": {"rev-vdW-DF2": -2.38, "r²SCAN+rVV10": -2.42, "optB88-vdW": -2.2, "RPBE": -1.43, "range": "0.99 eV, 47% of their mean size (0.22 eV without RPBE)", "signs": "agree"}, "in_rev-vdW-DF2": {"bonded": "Ti to 2 Ti; N to 1 Ti (×2); C to 1 Ti (×3); H to 1 Ti (×3); C to 3 Ti (×2); C to 2 Ti", "bonded_on_the_clean_face": "N to 1 Si", "bonds_to_the_slab_Å": {"Ti1–Ti(l)": [3.13, 3.21], "N6–Ti(l)": [2.11], "N24–Ti(l)": [2.19], "C25–Ti(l)": [2.5], "H28–Ti(l)": [2.09], "C29–Ti(l)": [2.29, 2.3, 2.35], "H30–Ti(l)": [2.06], "C31–Ti(l)": [2.26], "C33–Ti(l)": [2.27], "C35–Ti(l)": [2.35, 2.36], "C37–Ti(l)": [2.28, 2.28, 2.57], "H38–Ti(l)": [2.03]}, "own_bonds_Å": {"Ti1–N6": 2.12, "C2–N6": 1.48, "N6–C7": 1.47, "Ti1–N15": 1.96, "C11–N15": 1.46, "N15–C16": 1.45, "Ti1–N24": 2.08, "C20–N24": 1.48, "N24–C25": 1.46, "C25–H28": 1.16, "Ti1–C29": 2.59, "C29–H30": 1.15, "Ti1–C31": 2.26, "C29–C31": 1.52, "C31–C33": 1.45, "C33–C35": 1.44, "C29–C37": 1.53, "C35–C37": 1.52, "C37–H38": 1.17}, "bader_charge_e": -2.31, "bader_charges_e": {"Ti1": 1.63, "C2": 0.28, "N6": -1.19, "C7": 0.29, "C11": 0.34, "N15": -1.08, "C16": 0.35, "C20": 0.28, "N24": -1.19, "C25": 0.25, "C29": -0.6, "C31": -0.37, "C33": -0.18, "C35": -0.35, "C37": -0.48}, "work_function_eV": {"the_layer_alone": 3.52, "with_it": 3.1}, "moment_of_the_cell_μB": {"the_layer_alone": 6.02, "with_it": 1.35}, "wavenumbers_cm-1": "56 65 70 87 95 112 121 127 142 142 165 174 177 184 186 190 200 210 225 231 233 240 250 256 269 288 292 327 340 365 374 392 443 467 476 511 533 546 606 644 699 753 787 847 869 873 874 926 933 948 988 1013 1015 1016 1031 1040 1053 1054 1067 1083 1100 1104 1113 1115 1120 1125 1161 1180 1190 1195 1215 1262 1311 1348 1368 1381 1387 1393 1404 1407 1412 1417 1425 1429 1431 1436 1439 1440 1444 1456 1501 2188 2328 2338 2642 2844 2851 2864 2868 2870 2877 2880 2892 2911 2925 2931 2933 2962 2967 2997 3014 3014 3041 3106", "sum_of_the_atoms_moments_without_their_signs_μB": {"about": "Some moments are opposed, so a change in the cell's moment may be one of their order.", "the_layer_alone": 6.6, "with_it": 3.8}, "structure_Å": "Ti1 0.00 0.00 4.61; C2 2.58 1.42 5.25; H3 2.45 1.23 6.33; H4 3.07 0.54 4.79; H5 3.27 2.28 5.12; N6 1.28 1.69 4.60; C7 0.67 2.87 5.25; H8 0.48 2.68 6.32; H9 1.35 3.74 5.18; H10 -0.27 3.14 4.75; C11 -0.69 0.36 7.48; H12 -1.21 -0.38 8.12; H13 -1.45 0.96 6.97; H14 -0.13 1.03 8.16; N15 0.20 -0.30 6.53; C16 1.22 -1.03 7.27; H17 1.99 -1.42 6.61; H18 1.71 -0.39 8.03; H19 0.77 -1.89 7.82; C20 -2.75 -1.06 5.18; H21 -3.77 -1.20 4.78; H22 -2.82 -0.95 6.28; H23 -2.18 -1.97 4.96; N24 -2.08 0.12 4.58; C25 -2.83 1.34 4.84; H26 -3.44 1.28 5.76; H27 -2.19 2.23 4.88; H28 -3.63 1.56 4.03; C29 0.10 -2.16 3.17; H30 -0.77 -1.42 3.04; C31 1.14 -1.92 4.25; H32 1.93 -1.13 4.03; C33 1.60 -3.23 4.65; H34 2.42 -3.43 5.35; C35 0.88 -4.23 3.91; H36 0.89 -5.29 4.23; C37 -0.37 -3.61 3.31; H38 -1.31 -3.69 4.01; Ti(l) 1.58 1.87 2.52; Ti(l) 0.39 -0.57 1.55; Ti(l) -2.70 0.45 2.51; Ti(l) 2.18 -2.89 2.49; Ti(l) -0.25 -3.15 1.08; Ti(l) 0.82 -5.35 1.84; Ti(l) -2.29 -4.47 2.41"}, "notes": ["Ti(N(CH3)2)3(Cp)* is bound differently on the clean face (N to 1 Si), so the two faces' values are of unlike states."], "doubts": ["Some of these results are doubtful; see the notes after them."], "notes_on_the_results": {"doubts": ["Ti(N(CH3)2)3(Cp)* had the program's warning on its electronic state: changed order.", "In rev-vdW-DF2 1 of 4 starts of Ti(N(CH3)2)3(Cp)* didn't stay as they were. The lowest of those became Ti(cyclo[CCHCHCHCH])(N(CH3)2)3* + H*, 1.24 eV below the given state, which may be short-lived.", "The layer alone has a moment in r²SCAN+rVV10 that differs from rev-vdW-DF2's by over 2 μB, so that energy may include the slab's own magnetism."]}, "run_times": ["a search for a fragment's layers with the learned potential PET-MAD (139 atoms): 6,732 s on 16 vCPUs (AMD EPYC).", "anneals by molecular dynamics, and relaxations with a learned potential, and not DFT (128 atoms): 128 s on one shared H100.", "relaxations with a learned potential, and not DFT, 2 runs (128 to 166 atoms): 1 to 48 s each on one shared H100.", "rev-vdW-DF2 relaxation of a slab in our DFT code, 8 runs (128 to 166 atoms): 596 to 3,172 s each on 16 vCPUs (AMD EPYC, Intel Xeon).", "rev-vdW-DF2 single point on a slab in our DFT code, with a search for lower electronic states, 4 runs (128 to 166 atoms): 407 to 1,803 s each on 16 vCPUs (AMD EPYC, Intel Xeon).", "a search for a fragment's poses with the learned potential PET-MAD (166 atoms): 3,162 s on 16 vCPUs (Intel Xeon).", "r²SCAN+rVV10 single point on a slab in our DFT code, with a search for lower electronic states, 2 runs (128 to 166 atoms): 966 to 2,204 s each on 16 vCPUs (AMD EPYC).", "optB88-vdW single point on a slab in our DFT code, with a search for lower electronic states, 2 runs (128 to 166 atoms): 341 to 470 s each on 16 vCPUs (AMD EPYC).", "RPBE single point on a slab in our DFT code, with a search for lower electronic states, 2 runs (128 to 166 atoms): 316 to 653 s each on 16 vCPUs (AMD EPYC, Intel Xeon).", "rev-vdW-DF2 force constants of an adsorbate by finite differences in our DFT code, 7 runs (166 atoms): 2,444 to 8,552 s each on 16 vCPUs (AMD EPYC, Intel Xeon)."]}